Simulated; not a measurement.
{"formula": "Cd2Sb2O7", "space_group": "Imma", "property": "effective masses", "method": {"name": "r²SCAN without spin–orbit coupling or phonons, as the bare bands' conductivity masses, averaged over each edge's carriers at 300 K", "program": "The DFT code and BoltzTraP2 26.3.1"}, "notes": ["A carrier's mass is the harmonic mean over directions.", "The distance to the next band is the least at one k-point, among the states within 0.1 eV of the edge.", "The remaining notes are on the crystal's structure and ground state.", "A real form can lie above another if it is made at high pressure or temperature. DFT can also misrank two forms, as r²SCAN puts rutile above anatase, and hcp Co above bcc.", "The gap of an oxide of Zn, Cd, In or tetravalent Sn in r²SCAN is often half the real one."], "caution": "Some of these results are doubtful; see the notes after them.", "structure": {"cell": {"a": 7.244, "b": 10.228, "c": 7.388}, "sites": [["Cd", "4a", 0, 0, 0], ["Cd", "4c", 0.25, 0.25, 0.25], ["Sb", "4b", 0, 0, 0.5], ["Sb", "4d", 0.25, 0.25, 0.75], ["O", "4e", 0, 0.25, 0.8468], ["O", "8h", 0, 0.0968, 0.2633], ["O", "16j", 0.2065, 0.1177, 0.5634]], "relaxed_in": "r²SCAN", "starting_structure": "a calculated one from the Materials Project"}, "values": {"electron_mass_mₑ": 0.23, "electron_masses_by_direction_mₑ": {"along a": 0.23, "along b": 0.23, "along c": 0.24}, "electron_density_of_states_mass_mₑ": 0.23, "effective_density_of_conduction_states_at_300_K_per_cm3": 2.7e+18, "conduction_bottom_at": "Γ", "distance_to_the_next_conduction_band_eV": 3.29, "hole_mass_mₑ": 2.2, "hole_masses_by_direction_mₑ": {"along b": 1.9, "along a": 2.0, "along c": 3.0}, "hole_density_of_states_mass_mₑ": 2.1, "effective_density_of_valence_states_at_300_K_per_cm3": 7.7e+19, "valence_top_at": "Γ", "distance_to_the_next_valence_band_eV": 0.13}, "ground_state": {"method": "r²SCAN", "program": "dft", "energy_above_hull_meV_per_atom": 12, "magnetic_order": "none"}, "notes_on_the_results": {"notes": ["The gap of these bands, 1.51 eV, is well under HSE06's with spin–orbit coupling, 2.53, so a light band's mass is probably too light.", "The remaining notes are on the crystal's structure and ground state.", "The crystal lies 12 meV per atom above another structure of this formula, one from the Materials Project in space group Fd-3m."], "on_the_method": {"known_error": "These bands' gap is far from HSE06's, which our tests don't cover, and a light band's mass can then be off by a factor of two or more."}}, "run_times": {"this_property": ["r²SCAN single point with band energies, 6 runs (22 atoms, 45 k-points): from 11 s (bands at 38 k-points) to 39 s (bands at 320 k-points) on 16 vCPUs (AMD EPYC), summing to 1.9 min.", "BoltzTraP2, band interpolation and Boltzmann transport (22 atoms, 4 bands, 318 irreducible k-points): 10 s on 4 vCPUs (Intel Xeon).", "Together these used 32 vCPU-minutes."]}}